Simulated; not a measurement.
{"formula": "Y2Ru2O7", "space_group": "Fd-3m", "property": "relaxed structure and formation energy", "method": {"name": "r²SCAN", "program": "dft", "known_error": "On oxides and halides in our tests, it missed measured formation enthalpies by 0.07 eV per atom and volumes by 1% on average. Its competing phases and elements may have used one too. Put on one zero, their energies agreed within 0.13 meV per atom in nine of ten, but about one magnetic run in fifty ended in another state."}, "notes": ["A learned potential took the relaxation's first steps, and DFT finished it. No distortion of lower symmetry was looked for, except any that an order of spins or orbitals brings, so the crystal may be unstable against one.", "The hull is built from a list of measured and predicted phases of these elements, in the same method. Most of those were relaxed by a learned potential and then loosely by DFT, which in a few left the potential's cell as it was.", "In our tests the cohesive energies of 22 transition metals missed by 0.4 eV per atom on average, and a compound carries its elements' errors in proportion.", "A label such as O1 counts that element's sites, in the structure's order.", "The formation energy is relative to hcp Y (ferromagnetic in r²SCAN, unlike the real metal; the moments lower that metal by about 40 meV per Y atom), hcp Ru and O₂ molecules.", "Our list of phases has no other structure of this formula, so none was compared.", "Its gap is called direct or indirect in the zone of the magnetic cell, which is twice as large as the crystal's primitive cell and folds its bands.", "The calculation leaves out spin–orbit coupling, which is strong on Ru, and can change or remove the moments, and with them the order and any gap.", "r²SCAN can choose the wrong magnetic order, or give one to a crystal that really has none."], "caution": "Some of these results are doubtful; see the notes after them.", "values": {"formation_energy_eV_per_atom": -2.457, "energy_above_hull_meV_per_atom": 0, "cohesive_energy_eV_per_atom": 6.16, "band_gap_eV": 0.13, "gap_is_direct": false, "least_direct_gap_eV": 0.35, "density_g_per_cm3": 6.25, "volume_Å3_per_atom": 11.88, "magnetic_order": "antiferromagnetic", "kind_of_order_is_decided_in_this_method": false, "net_moment_μB_per_formula_unit": 0.0, "dimensions_of_bonding": 3, "is_polar": false, "nearest_neighbours_Å": {"Ru–O": 2.0, "Y–O": 2.2}, "neighbours": {"Y": "8 O (2 at 2.20 and 6 at 2.45 Å)", "Ru": "6 O at 2.00 Å [RuO₆ octahedron, angles 81 to 99°]", "O1": "4 Y at 2.20 Å", "O2": "2 Ru at 2.00 Å (128° apart) and 2 Y at 2.45 Å"}, "shortest_distances_of_other_pairs_Å": {"Y–Y": 3.59, "Y–Ru": 3.59, "Ru–Ru": 3.59}, "lowest_mixture_of_other_formulas": [{"formula": "Y5Ru2O12", "space_group": "C2/m", "share_of_atoms": 0.691, "formation_energy_eV_per_atom": -3.011, "structure_is_by_analogy": true}, {"formula": "RuO2", "space_group": "P4_2/mnm", "share_of_atoms": 0.3, "formation_energy_eV_per_atom": -1.193, "structure_is_from": "the Materials Project"}, {"formula": "Ru", "share_of_atoms": 0.009}], "energy_above_that_mixture_meV_per_atom": -19}, "structure": {"origin_choice": 2, "cell": {"a": 10.148}, "sites": [["Y", "16c", 0, 0, 0], ["Ru", "16d", 0.5, 0.5, 0.5], ["O", "8a", 0.125, 0.125, 0.125], ["O", "48f", 0.4138, 0.125, 0.125]], "relaxed_in": "r²SCAN", "before_relaxation": {"source": "a calculated one from the Materials Project", "space_group": "Fd-3m", "origin_choice": 2, "cell": {"a": 10.262}, "sites": [["Y", "16c", 0, 0, 0], ["Ru", "16d", 0.5, 0.5, 0.5], ["O", "8a", 0.125, 0.125, 0.125], ["O", "48f", 0.4131, 0.125, 0.125]]}}, "measured": ["The measured magnetic order is antiferromagnetic, with k = 0, by diffraction, at low temperature (quoted by van Duijn et al., arXiv:0707.2678, 2007).", "The measured ordered moment of its Ru atoms is about 1.36 μB, by neutron scattering (quoted by Castellano et al., Physical Review B, 2015).", "The measured Néel temperature is 77 K, by heat capacity and susceptibility (quoted by van Duijn et al., arXiv:0707.2678, 2007).", "A real order can be non-collinear, or repeat over a longer distance than any of the few arrangements that are calculated.", "An ordered moment that is measured by neutrons includes the orbital part, and in an antiferromagnet is lowered by zero-point fluctuations of the spins, while a calculated one is the spin within a sphere."], "notes_on_the_results": {"notes": ["Through its 8 O, Y shares edges with 6 Y and 6 Ru. Through its 6 O, Ru shares edges with 6 Y, and corners with 6 Ru (Ru–O–Ru 128°).", "The relaxed crystal is itself among the listed phases, one from the Materials Project, and the Materials Project or the COD lists a sample in its space group.", "The magnetic order is undecided, since the states that were compared may fill their orbitals differently.", "In its magnetic order, a distortion shifts atoms by up to 0.01 Å, which is averaged out in the structure that is given.", "Without a U, the gap in r²SCAN of a compound with moments on an open d shell can be several times too narrow."]}, "run_times": {"relaxation_and_ground_state": ["r²SCAN single point, 4 runs (22 atoms): from 7 s (5×5×5 k-mesh, light settings) to 12 s (128 k-points, spin-polarised, light settings) on 4 vCPUs (AMD EPYC), summing to 41 s.", "r²SCAN single point, 10 runs (spin-polarised): from 8 s (22 atoms, 5×5×5 k-mesh, light settings) to 45 s (44 atoms, 245 k-points) on 16 vCPUs (AMD EPYC), summing to 3.9 min.", "r²SCAN relaxation, 3 runs (spin-polarised): from 15 s (22 atoms, 6×6×6 k-mesh, 5 steps) to 91 s (44 atoms, 72 k-points, 6 steps) on 16 vCPUs (AMD EPYC), summing to 2.3 min.", "r²SCAN single point with band energies, 2 runs (44 atoms, 72 k-points, spin-polarised): 43 s (bands at 8 k-points) and 76 s (bands at 48 k-points) on 16 vCPUs (AMD EPYC).", "Together these used 2.2 vCPU-hours."]}}